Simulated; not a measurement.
{"formula": "HfTa2Fe3", "space_group": "P4/mmm", "property": "electric field gradients and quadrupole couplings", "method": {"name": "r²SCAN", "program": "dft", "known_error": "In our tests on 74 crystals, none a known magnet or with a U, 83 quadrupole couplings lay typically 10% from the measured ones, but small ones can be far off, and in four salts with nearly degenerate d orbitals Fe's Mössbauer splittings were mostly 1.6 to 3 times too large."}, "notes": ["The gradients are for atoms at rest. Vzz is the tensor's principal value of largest size. A coupling is the size of eQVzz/h, for the isotope's tabulated quadrupole moment Q (Stone, IAEA, INDC(NDS)-0833, 2021). A site's number counts its element's sites in the structure's order.", "Spin–orbit coupling is left out, which can move the gradients at and beside Hf and Ta. In our tests it moved some heavy elements' by next to nothing, and Bi's in Bi₂Se₃ by over half.", "The gradients are those of the magnetic state, whose order, uneven filling of the orbitals or slight distortion can give a site a gradient or an asymmetry that the structure's symmetry forbids. Where it makes a site's atoms differ, the largest is given. An NQR line leaves out the hyperfine field of that order, which would split it.", "The remaining notes are on the crystal's structure and ground state.", "r²SCAN puts the magnetic metals Cr, Fe and Co too low in energy beside many of their compounds, so one that has been made can seem unstable, most of all where that element is among its competing phases.", "r²SCAN can give a metal moments that are too large, or that the real one lacks, and can choose the wrong order."], "caution": "Some of these results are doubtful; see the notes after them.", "structure": {"cell": {"a": 3.079, "c": 9.362}, "sites": [["Hf", "1a", 0, 0, 0], ["Ta", "2g", 0, 0, 0.3365], ["Fe", "1d", 0.5, 0.5, 0.5], ["Fe", "2h", 0.5, 0.5, 0.1852]], "relaxed_in": "r²SCAN", "starting_structure": "a calculated one from the Alexandria database"}, "values": {"sites": {"Hf": {"Vzz_1e21_V_per_m2": -10.6, "asymmetry": 0.0, "Vzz_axis": "along c", "isotope": "177Hf", "quadrupole_coupling_size_MHz": 865, "highest_NQR_line_MHz": 185}, "Ta": {"Vzz_1e21_V_per_m2": 8.0, "asymmetry": 0.0, "isotope": "181Ta", "quadrupole_coupling_size_MHz": 613, "highest_NQR_line_MHz": 131}, "Fe1": {"Vzz_1e21_V_per_m2": -2.29, "asymmetry": 0.0}, "Fe2": {"Vzz_1e21_V_per_m2": -0.77, "asymmetry": 0.0}}}, "ground_state": {"method": "r²SCAN", "program": "dft", "energy_above_hull_meV_per_atom": 85, "magnetic_order": "ferrimagnetic", "kind_of_order_is_decided_in_this_method": false}, "notes_on_the_results": {"notes": ["At Ta, Fe1 and Fe2, a coarser mesh of k-points may change the gradient by up to a quarter, or by 0.04 × 10²¹ V/m² where it is small.", "The remaining notes are on the crystal's structure and ground state.", "The magnetic order is undecided, since the lowest states are too close to rank with confidence."]}, "run_times": {"this_property": ["r²SCAN single point with electric field gradients, 2 runs (6 atoms, spin-polarised): 41 s (2,250 k-points) and 61 s (4,332 k-points) on 16 vCPUs (AMD EPYC)."]}}